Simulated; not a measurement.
{"formula": "LaCuMgFeO6", "space_group": "Pc", "property": "magnetic ground state among collinear orders", "method": {"name": "r²SCAN", "program": "dft", "known_error": "On insulators without a U in our tests, it told rightly whether a magnet has a net moment or is an antiferromagnet in 124 of 135, missed measured ordered moments by 0.4 μB on average, and gave an order to 9 of 22 that really have none. Its competing phases and elements may have used any of our builds. Put on one zero, their energies agreed within 0.13 meV per atom in nine of ten, but about one magnetic run in fifty ended in another state."}, "notes": ["The moments are spins alone, and a site's is that within a sphere whose radius is about 0.4 of its atom's shortest bond.", "A label such as O3 counts that element's sites, in the structure's order.", "r²SCAN binds monovalent Cu in oxides too weakly against divalent Cu and the metal, by about 0.1 eV for each Cu atom in our test against measurement. So it makes Cu₂O unstable against CuO and Cu, though the real one is stable."], "caution": "Some of these results are doubtful; see the notes after them.", "values": {"magnetic_order": "antiferromagnetic", "kind_of_order_is_decided_in_this_method": true, "net_moment_μB_per_formula_unit": 0.0, "site_moments_μB": {"Cu": [0.56, -0.56], "Fe": [2.46, -2.46], "O3": [0.08, -0.08], "O4": [0.08, -0.08], "O5": [0.06, -0.06], "O6": [0.1, -0.1]}, "list_of_orders": [{"order": "spins opposed in half of the Cu–Fe pairs at 3.68 Å, half at 3.72 Å and all at 3.93 Å", "energy_meV_per_magnetic_atom": -5.4}, {"order": "the ground state's order (spins opposed in none of the Cu–Fe pairs at 3.68 Å, all at 3.72 Å and half at 3.93 Å)", "energy_meV_per_magnetic_atom": -5.0}, {"order": "spins opposed in half of the Cu–Fe pairs at 3.68 Å, half at 3.72 Å and none at 3.93 Å", "energy_meV_per_magnetic_atom": -4.5}, {"order": "spins opposed in none of the Cu–Fe pairs at 3.68 Å, none at 3.72 Å and all at 3.93 Å", "energy_meV_per_magnetic_atom": -1.5}, {"order": "parallel spins", "energy_meV_per_magnetic_atom": 0}, {"order": "Cu opposed to Fe (spins opposed in all of the Cu–Fe pairs at 3.68 Å, all at 3.72 Å and all at 3.93 Å)", "energy_meV_per_magnetic_atom": 35}]}, "structure": {"cell": {"a": 5.151, "b": 5.315, "c": 9.368, "beta": 123.4}, "sites": [["La", "2a", 0, 0.2164, 0], ["Cu", "2a", 0.2421, 0.2442, 0.7491], ["Mg", "2a", 0.4528, 0.3064, 0.4957], ["Fe", "2a", 0.7417, 0.2567, 0.2518], ["O", "2a", 0.0365, 0.4899, 0.8118], ["O", "2a", 0.0922, 0.0538, 0.3064], ["O", "2a", 0.4296, 0.4921, 0.1982], ["O", "2a", 0.4907, 0.0386, 0.6898], ["O", "2a", 0.5831, 0.293, 0.0255], ["O", "2a", 0.8261, 0.2369, 0.472]], "relaxed_in": "r²SCAN", "starting_structure": "a calculated one from the Alexandria database"}, "ground_state": {"method": "r²SCAN", "program": "dft", "energy_above_hull_meV_per_atom": 81}, "notes_on_the_results": {"notes": ["By their coarse meshes of k-points, the list's energies can be several meV off.", "Spins are parallel out to 3.69 Å, and opposed in all of the Cu–Fe pairs at 3.71 Å and in none at 3.89 Å. The spins form (1 0 −2) layers 2.2 Å apart, two up and two down. The pairs that O bridges at over 140° are Cu–O–Fe at 3.69 Å (143 to 154°), all parallel; and Cu–O–Fe at 3.71 Å (147 to 151°) and 3.93 Å (156°), all opposed.", "This is the lowest state found from 30 collinear starts. The list's distances and energies, per Cu or Fe atom, are from rougher runs with fewer k-points, on the structure relaxed from parallel spins. With the two compared states relaxed and with the full k-points, this state lies 8.8 meV per Cu or Fe atom below parallel spins. The order that is lowest in the list has no final run to set against this one, so the pattern of the opposed spins is in doubt. In rougher runs, whose k-points may differ, another magnetic order lies only 3.5 meV per Cu or Fe atom above the one that is given, and has a gap in r²SCAN that is about 0.3 eV narrower. The list leaves out further states, from −0.8 up. In the list, the state at +35 is a metal.", "Without a U, the gap in r²SCAN of a compound with moments on an open d shell can be several times too narrow."]}}